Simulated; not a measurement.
{"formula": "Si", "space_group": "Fd-3m", "property": "the electronic and static permittivities, Born charges and optical vibrations at Γ", "method": {"name": "the dielectric response, starting from the crystal as relaxed in LDA", "program": "our DFT code", "run_in": "LDA", "as_run": ["Our DFT code calculated the response to a field and the vibrations at Γ by perturbation theory in LDA, for the relaxed crystal. The k-mesh may be coarse for the vibrations. It wasn't refined further, since a small error in their forces would change the static permittivity by under 4%."], "by_quantity": ["birefringence: LDA, of the electrons alone, at long wavelengths; in size", "refractive index: LDA, of the electrons alone, at long wavelengths"], "in_general": "Perturbation theory gives the electronic permittivity and, except in most magnets, the Born charges. Where it can't take the ground state's functional, another stands in. Harmonic vibrations give the ions' part. Against measurements, r²SCAN's electronic permittivity was typically 5% off (HSE06's 2%), at worst 31% high or 66% low, and the top frequency 3%. Across 120 crystals, r²SCAN's static permittivity was typically 4% off below 20, and 21% above. Our DFT code gives the electrons' response and force constants. A repeat uses VASP. Our own scripts take slopes where runs give only forces or Berry phases, impose symmetry and sum rules, find the modes, and apply Gonze and Lee's formulas."}, "notes": ["Our DFT code calculated the response to a field and the vibrations at Γ by perturbation theory in LDA, for the relaxed crystal. The k-mesh may be coarse for the vibrations. It wasn't refined further, since a small error in their forces would change the static permittivity by under 4%.", "The Born charges are zero by symmetry."], "structure": {"origin_choice": 2, "cell": {"a": 5.402}, "sites": [["Si", "8a", 0.125, 0.125, 0.125]], "relaxed_in": "LDA", "starting_structure": "a measured one from the Crystallography Open Database"}, "values": {"electronic_permittivity": 13.26, "static_permittivity": 13.3, "refractive_index": 3.642, "birefringence": 0, "lowest_optical_vibration_at_Γ_in_cm⁻¹": 514, "highest_vibration_at_Γ_without_the_longitudinal_shift_in_cm⁻¹": 514, "highest_vibration_at_Γ_with_the_longitudinal_shift_in_cm⁻¹": 514}, "notes_on_the_results": {"notes": ["Electronic permittivity ε∞, with the ions held: 13.26. Well below the gap and above the vibrations, the mean gives a refractive index of 3.642.", "No vibration is polar, so the static permittivity is the same.", "Optical vibrations at Γ in cm⁻¹: 514 (×3)."]}, "run_times": {"this_calculation": ["Our DFT code, LDA DFPT Γ-point phonons, permittivity and Born charges with their ground state (2 atoms, 7×7×7 k-mesh, 8×8×8 k-mesh for the field's response in a reduced basis): 10 s on 4 vCPUs (Intel Xeon)."]}}